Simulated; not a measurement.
{"formula": "Sr2BN2F", "space_group": "Pnma", "property": "point defect", "of": {"defect": "N on B's site"}, "method": {"name": "r²SCAN supercell at one k-point, searched from several starting structures in PBEsol, relaxed in VASP, given its energies by single points in our DFT code, corrected for its size, and set against HSE06's band edges", "program": "VASP 6.6.1 for the supercells' structures, with our DFT code for their energies, our DFT code for the band edges and the permittivity, and pydefect 0.10.1 for the correction", "known_error": "This sort of defect wasn't checked systematically, but donors' levels deeper than 0.1 eV were 0.4 eV from measured ones on average, and anion vacancies' 0.6 eV; formation energies were 0.5 eV off for Schottky and Frenkel pairs, nearly all in halides, and a like calculation of neutral oxygen vacancies was 0.8 eV off. All those tests but the oxygen vacancies' had VASP's energies for the supercells, and not our DFT code's. The cells weren't relaxed again in our DFT code, which would usually change the energies only slightly. A capture's relaxation and emission peak are more sensitive to that."}, "notes": ["Charges from +2 to −2 were calculated, in a supercell of 72 atoms whose images lie 9.9 Å apart. There, at one mean-value k-point, away from Γ, VASP relaxed 19 defect structures with PBEsol, and then, with r²SCAN, the best at each charge that the defect held. A relaxation stops, often at its first step in the second functional, once it is predicted to gain under 4 meV more in the first or 8 meV in the second, and that gain is counted. One that runs out of steps may have up to 50 meV left. The size correction (after Kumagai and Oba) uses a static permittivity of 9.4 to 10.4 by axis.", "The remaining notes are on the crystal's structure and ground state.", "The gap in r²SCAN is typically 20 to 30% too narrow, by our tests."], "caution": "Some of these results are doubtful; see the notes after them.", "values": {"host_band_gap_eV": 3.74, "stable_charges": [2, 0, -1], "further_charges_may_be_stable": true, "transition_levels": [{"charges": "+2/0", "above_valence_band_eV": 1.3, "below_conduction_band_eV": 2.44}, {"charges": "0/-1", "above_valence_band_eV": 3.19, "below_conduction_band_eV": 0.56}], "formation_energy_with_fermi_level_at_valence_band_top_eV": {"+2": -1.1, "+1": 0.21, "0": 1.5, "-1": 4.68, "-2": 8.45}, "formation_energy_with_fermi_level_in_mid_gap_eV": 1.5, "growth_for_these_energies": {"favours_the_defect": "most", "chemical_potentials_from_elements_at_0_K_eV": {"N": -1.03, "B": -2.94}, "in_equilibrium_with": ["N₂ gas at 1000 K and 1 bar", "solid Sr₂NF (structure by analogy)"]}, "opposite_growth": {"chemical_potentials_from_elements_at_0_K_eV": {"N": -2.64, "B": -0.61}, "in_equilibrium_with": ["elemental Sr", "solid SrF₂ from the Materials Project", "solid SrB₆ from the Materials Project"], "adds_to_formation_energy_eV": 3.94}, "unpaired_electrons": {"+2": 0, "0": 0, "-1": 1}, "capture_of_a_carrier": {"charge_before": 2, "captures": "electron", "zero_phonon_line_eV": 2.43, "relaxation_energy_eV": null, "mean_phonon_energy_meV": null, "huang_rhys_factor": null, "classical_barrier_to_nonradiative_capture_eV": null, "emission_peak_if_radiative_eV": null, "emission_width_at_300_K_eV": null}}, "structure": {"cell": {"a": 9.865, "b": 3.908, "c": 10.197}, "sites": [["Sr", "4c", 0.0262, 0.25, 0.1616], ["Sr", "4c", 0.1767, 0.25, 0.5201], ["B", "4c", 0.2289, 0.25, 0.8276], ["N", "4c", 0.1472, 0.25, 0.9337], ["N", "4c", 0.3173, 0.25, 0.7293], ["F", "4c", 0.4538, 0.25, 0.1005]], "relaxed_in": "r²SCAN", "starting_structure": "a measured one from the Crystallography Open Database"}, "ground_state": {"method": "r²SCAN", "program": "our DFT code", "energy_above_hull_meV_per_atom": 0, "magnetic_order": "none"}, "notes_on_the_results": {"notes": ["Aligned by the mean electrostatic potential, HSE06's valence-band top lies 0.49 eV below r²SCAN's, and its conduction-band bottom 0.20 eV above r²SCAN's, whose gap is 3.05 eV with the supercell's settings. Unless it is said below, a deep level stays put while those edges move, so its depth changes by that edge's shift.", "The formation energies and levels are from single points in our DFT code with r²SCAN, at the same k-point, on the structures that VASP relaxed: the perfect cell's and the defect's at charges of +2, +1, 0, −1 and −2. The elements' energies are our DFT code's too, as the chemical potentials are. The structures, the spins, the orbitals that decide which states count and the relaxation that follows a capture are VASP's. So are r²SCAN's own gap and band edges above.", "The level (+2/0) takes more than one electron at once, but there the charge +1 lies 0.01 eV higher, so near that a negative U isn't shown.", "At a charge of +2, it has 2 N at 1.18 Å, where B had 2 N at 1.34 Å. At a charge of 0, it has 2 N at 1.32 Å, where B had 2 N at 1.34 Å, and lies 0.4 Å off the site. At a charge of −1, with one unpaired electron and 72% of the atoms' spin on two N, it has 2 N at 1.41 Å, where B had 2 N at 1.34 Å, and lies 0.5 Å off the site.", "At a charge of +2 the defect can capture an electron from the conduction-band bottom, which frees 2.43 eV. The energy that the atoms then give to phonons is uncertain, since before they move the captured carrier may lie partly in a band, so it isn't given, and nor is what follows from it. Any error in HSE06's gap passes into these energies. This capture is at the level (+2/+1), 1.31 eV above the valence-band top and 2.43 eV below the conduction-band bottom. That isn't among the levels above, since the state at a charge of +1 misses being stable by 0.01 eV where it comes nearest. In that state, with one unpaired electron and 93% of the atoms' spin on three N, it has 2 N at 1.26 Å, where B had 2 N at 1.34 Å, and lies 0.3 Å off the site.", "F₂ and N₂ are taken as no richer than at 1000 K and 1 bar, and all else is at 0 K. With the Fermi level less than 0.55 eV above the valence-band top its energy is below zero, so it would form until it had pushed the Fermi level back.", "Only the nearest neighbours are listed, so longer bonds may be left out. HSE06 often makes so wide a gap too narrow, by a few tenths of an eV or, in the widest, by over 2 eV, so levels may lie further from one edge or both than is given, and one just inside the true gap may be missed. The edges' error also passes into the formation energies of charged states, and of those with a shallow or localised carrier."]}, "run_times": {"this_property": ["Our DFT code, r²SCAN single point, 7 runs: from 14 s (24 atoms, 24 k-points) to 97 s (72 atoms, 1 k-point, spin-polarised, charged cell) on 4 vCPUs, summing to 4.2 min.", "Our DFT code, HSE06 single point (24 atoms, 12 k-points): 58 s on 16 vCPUs (AMD EPYC).", "Our DFT code, r²SCAN single point with band energies (24 atoms, 48 k-points, bands at 4 k-points): 24 s on 4 vCPUs (AMD EPYC).", "Our DFT code, r²SCAN DFPT Γ-point phonons, permittivity and Born charges with their ground state (24 atoms, 24 k-points, further k-points of its own for the field's response): 51 s on 16 vCPUs (AMD EPYC).", "pydefect, finite-size charge corrections, 21 runs: 2 to 3 s each on 4 vCPUs, summing to 52 s.", "Its runs, timed or not, include those on the perfect crystal, and any on an element, but not those behind its hull of competing phases."]}}